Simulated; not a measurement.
{"formula": "Ba2Mg6CuZn", "space_group": "Fm-3m", "property": "Bader charges", "method": {"name": "r²SCAN, with Bader's analysis of the density", "program": "our DFT code", "known_error": "In our tests on over 100 crystals, our DFT code's and VASP's mean charges of an element differed by 0.01 e in the median, and by about 0.3 e at most, in perchlorates, where our DFT code's match a calculation with all the electrons."}, "notes": ["A Bader charge is not an oxidation state: in a salt it's usually smaller, and in an alloy it also counts how the atoms share the space.", "Our own script averages the atoms' charges, and gives any maximum of the density on a bond between two like atoms of a non-metal or metalloid to those atoms.", "Electrons between the atoms, as in an electride, count as an atom's unless the density has a maximum there.", "The remaining notes are on the crystal's structure and ground state.", "r²SCAN can give a metal moments that are too large, or that the real one lacks, and can choose the wrong order."], "structure": {"cell": {"a": 10.363}, "sites": [["Ba", "8c", 0.25, 0.25, 0.25], ["Mg", "24e", 0.2439, 0, 0], ["Cu", "4a", 0, 0, 0], ["Zn", "4b", 0.5, 0.5, 0.5]], "relaxed_in": "r²SCAN", "starting_structure": "a calculated one from the Alexandria database"}, "values": {"mean_charges_e": {"Ba": 0.92, "Mg": 1.0, "Cu": -4.17, "Zn": -3.64}, "mean_basin_volumes_Å3": {"Ba": 33.7, "Mg": 15.3, "Cu": 59.8, "Zn": 59.2}}, "ground_state": {"method": "r²SCAN", "program": "our DFT code", "energy_above_hull_meV_per_atom": 92, "magnetic_order": "ferromagnetic"}, "run_times": {"this_property": ["Our DFT code, r²SCAN single point with Bader charges (10 atoms, 7×7×7 k-mesh, spin-polarised): 70 s on 4 vCPUs (Intel Xeon)."]}}